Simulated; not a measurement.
{"formula": "Ba2Au4InSn3", "space_group": "P-4m2", "property": "relaxed structure and formation energy", "method": {"name": "r²SCAN", "program": "dft", "known_error": "On alloys and other crystals with few anions or none in our tests, it missed measured formation enthalpies by 0.05 eV per atom and volumes by 1.5% on average. Its competing phases and elements may have used any of our builds. Put on one zero, their energies agreed within 0.13 meV per atom in nine of ten, but about one magnetic run in fifty ended in another state."}, "notes": ["A learned potential took the relaxation's first steps, and DFT finished it. No distortion of lower symmetry was looked for, except any that an order of spins or orbitals brings, so the crystal may be unstable against one.", "The values with spin–orbit coupling rest on a further run, with no atom moved. All the others leave it out.", "The hull is built from a list of measured and predicted phases of these elements, in the same method. Most of those were relaxed by a learned potential and then loosely by DFT, which in a few left the potential's cell as it was.", "In our tests the cohesive energies of 22 transition metals missed by 0.4 eV per atom on average, and a compound carries its elements' errors in proportion.", "The states at the Fermi level are averaged over about 0.1 eV.", "A label such as Au1 counts that element's sites, in the structure's order.", "The formation energy is relative to bcc Ba, fcc Au, tetragonal In and grey Sn.", "Our list of phases has no other structure of this formula, so none was compared.", "r²SCAN puts grey tin, the reference for Sn, about 0.1 eV per atom too far below white tin, the metal (against the real difference in Mehl et al., arXiv:2010.07168). So a metal's formation energy can be about 0.1 eV too high for each Sn atom, as our fit to measured intermetallics also finds, with a wide scatter. That changes its energy above the hull only where elemental Sn is a competing phase."], "values": {"formation_energy_eV_per_atom": -0.655, "energy_above_hull_meV_per_atom": 0, "cohesive_energy_eV_per_atom": 3.65, "band_gap_eV": 0.0, "states_at_fermi_level_per_eV_per_atom": 0.43, "unenhanced_sommerfeld_coefficient_mJ_per_K2_per_mol_of_atoms": 1.01, "density_g_per_cm3": 9.69, "volume_Å3_per_atom": 26.27, "magnetic_order": "none", "formation_energy_with_spin_orbit_eV_per_atom": -0.663, "band_gap_with_spin_orbit_eV": 0.0, "states_at_fermi_level_with_spin_orbit_per_eV_per_atom": 0.44, "dimensions_of_bonding": 3, "is_polar": false, "nearest_neighbours_Å": {"Au–Sn": 2.75, "Au–In": 2.83, "Ba–Au": 3.64}, "neighbours": {"Ba": "8 Au (4 at 3.64 and 4 at 3.70 Å), 6 Sn (4 at 3.66 and 2 at 3.78 Å) and 2 In at 3.78 Å [1 more Sn at 4.13 Å]", "Au1 and Au2": "4 Sn at 2.79 Å, 4 Au at 3.41 Å and 4 Ba at 3.64 Å", "Au3": "3 Sn (1 at 2.75 and 2 at 2.83 Å), 2 In at 2.83 Å and 4 Ba at 3.70 Å", "In": "4 Au at 2.83 Å, 4 Sn at 3.41 Å and 4 Ba at 3.78 Å [distorted cuboctahedron]", "Sn1": "4 Au at 2.83 Å, 4 In at 3.41 Å and 4 Ba at 3.78 Å [distorted cuboctahedron]", "Sn2": "5 Au (1 at 2.75 and 4 at 2.79 Å) and 4 Ba at 3.66 Å [1 more Ba at 4.13 Å]"}, "lowest_mixture_of_other_formulas": [{"formula": "BaAu2Sn2", "space_group": "P4/nmm", "share_of_atoms": 0.75, "formation_energy_eV_per_atom": -0.641}, {"formula": "BaAu2In2", "space_group": "Pnma", "share_of_atoms": 0.25, "formation_energy_eV_per_atom": -0.658, "structure_is_from": "the Materials Project"}], "energy_above_that_mixture_meV_per_atom": -9}, "structure": {"cell": {"a": 4.828, "c": 11.271}, "sites": [["Ba", "2g", 0, 0.5, 0.2419], ["Au", "1a", 0, 0, 0], ["Au", "1b", 0.5, 0.5, 0], ["Au", "2g", 0, 0.5, 0.631], ["In", "1c", 0.5, 0.5, 0.5], ["Sn", "1d", 0, 0, 0.5], ["Sn", "2g", 0, 0.5, 0.8753]], "relaxed_in": "r²SCAN", "before_relaxation": {"source": "a calculated one from the Alexandria database", "space_group": "P-4m2", "cell": {"a": 4.895, "c": 11.299}, "sites": [["Ba", "2g", 0, 0.5, 0.241], ["Au", "1a", 0, 0, 0], ["Au", "1b", 0.5, 0.5, 0], ["Au", "2g", 0, 0.5, 0.6315], ["In", "1c", 0.5, 0.5, 0.5], ["Sn", "1d", 0, 0, 0.5], ["Sn", "2g", 0, 0.5, 0.8761]]}}, "notes_on_the_results": {"notes": ["The relaxed crystal is itself among the listed phases, one from Alexandria.", "No lower state came from starting with parallel spins."]}, "run_times": {"relaxation_and_ground_state": ["The learned potential PET-MAD, first guess at the structure, which DFT may not use (10 atoms): 11 s on 4 vCPUs (Intel Xeon).", "r²SCAN single point, 5 runs (10 atoms): from 11 s (32 k-points, spin-polarised) to 25 s (300 k-points) on 4 vCPUs (AMD EPYC), summing to 85 s.", "r²SCAN relaxation (10 atoms, 144 k-points, 4 steps): 15 s on 16 vCPUs (AMD EPYC).", "r²SCAN single point with band energies (10 atoms, 192 k-points, bands at 104 k-points): 15 s on 16 vCPUs (AMD EPYC).", "r²SCAN single point with density of states (10 atoms, 72 k-points, 576-point k-mesh for the density of states): 32 s on 4 vCPUs (AMD EPYC).", "r²SCAN+SOC single point with density of states (10 atoms, 72 k-points, 576-point k-mesh for the density of states): 33 s on 16 vCPUs (AMD EPYC).", "Together these used 25 vCPU-minutes."]}}